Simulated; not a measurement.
{"fragment": "H", "formula": "H", "covered_by": "Cl*, 6 in the cell, or 5.9 a nm²", "face": "Ru(0001)", "about": "Part of a network of reactions for the thermal atomic layer deposition of Ru on itself. The slab was cut from the crystal at rev-vdW-DF2's lattice (a = 2.711, c = 4.276 Å), and is 6.4 Å thick, with its lowest 50% of atoms held. In rev-vdW-DF2's tests of this slab with Cl, CO and an adatom, a finer k-mesh than the energies' moved an energy of adsorption by up to 0.01 eV (0.5%), a wider cell (where the site was the same) by 0.01 eV (0.6%), and more held layers by 0.07 eV (3.3%), where the percentages are of those energies' mean size.", "method": "Plane-wave PAW DFT in our DFT code. rev-vdW-DF2 made the structures and vibrations, from starts that learned potentials proposed, and r²SCAN+rVV10, optB88-vdW and RPBE are single points on those structures. optB88-vdW is close kin to rev-vdW-DF2, so their agreement shows little. RPBE has no dispersion, so it binds large fragments too weakly, to the slab and to each other. A star marks what is adsorbed. Energies are electronic, with no zero-point energy unless they say so. PET-MAD ran with D3 dispersion. The slab is Ru64, with its lowest 32 atoms held, in a cell of 1.02 nm² by 22.5 Å, with a dipole correction. Its k-mesh is 2×2 shifted for structures and 3×3 shifted for energies, which are extrapolated from a Gaussian smearing of 0.2 eV. Each energy had a search for lower electronic states. rev-vdW-DF2's also tested for a magnet, and the other methods have spin only where it found one. In a bond or a structure the slab's atoms are marked (s) and the layer's (l), and z is from the slab's highest atom under the layer alone. Atoms count as bonded within 1.22 times the sum of their covalent radii plus 0.1 Å, and hollows of different stacking aren't told apart. Wavenumbers are with the slab held still, so by the reduced mass the stretch of a bond to one of its atoms is too low, by up to about half where that atom is much the lighter. The layer is held still too, so the stretch of a heavy atom's bond to one of its light atoms can be several times too low. The layer's copies are spectators, and whatever the equation names is added to them. Every structure has that same count, which stay whole on the slab but are arranged anew, and its energy is taken against the layer alone, as its own search arranged it, which needn't be the lowest way. What is added can squeeze the spectators into the rest of a small cell, which can cost more than on a wide face at this coverage. Only a metal atom that is added, bare or in a complex, may bond to spectators, and not if one of its ligands is their like. Any other bond to one counts as another species, and so as another step. Whether such a layer would form, or last at a process's temperature, isn't tested here.", "the_layer_alone_in_rev-vdW-DF2": {"copies_by_their_bonds": {"Cl to 3 Ru": 4, "Cl to 2 Ru": 2}}, "known_errors": ["Against 9 binding energies of H, O and small molecules on Ru, Rh and Ir, derived from measurements, the mean absolute error was 0.33 eV (29% of the mean size) in rev-vdW-DF2, 0.49 (43%) in r²SCAN+rVV10, 0.33 (29%) in optB88-vdW and 0.29 (25%) in RPBE. In rev-vdW-DF2, all of them were too strong. RPBE's error is mostly that of NH₃ and two alkanes, which it binds too weakly or not at all. In rev-vdW-DF2, 7 differences between them of over 0.2 eV (0.61 on average) were 25% off, and 100% had the right sign. So rev-vdW-DF2 missed our pass mark (0.2 eV and 25%, with differences under 50% off and 85% right in sign). Trends between faces are barely tested. No measured case had a halogen, a precursor or a large ligand, or was on Mo or a compound.", "That check is of clean faces. Among spectators only two values were checked, water's binding among O on Ru and CO's barrier to burning among O on Rh (with 0.44 of a layer, against the measured 0.5), and the mean absolute error was 0.18 eV (20% of the mean size) in rev-vdW-DF2, 0.33 (37%) in r²SCAN+rVV10, 0.18 (21%) in optB88-vdW and 0.27 (30%) in RPBE. These are too few for a pass.", "A lower arrangement may exist. A fragment that is no step's reactant has seldom had such a start.", "Of 161 random states and tops on covered faces, a search twice as long from another seed found one lower by over 0.1 eV for 29 (18%), by 1.12 eV at most, and only a higher one for 25. It found one for 1 of the 2 that had none.", "In 14 random cases with no spin in the narrower cells, VASP's r²SCAN+rVV10 gave the saddles' heights over their two ends within 0.008 eV of this program's on average (1.0% of their mean size), and 0.04 eV at worst."], "search": "The learned potential PET-MAD relaxed 72 starts, and then 32 changes to the lowest. Some were set aside, as it bonded to a spectator (9 starts). Another learned potential relaxed the lowest again. DFT relaxed 4 of the proposed structures.", "reaction": "0.5 H2(g) → H*", "its_energy_eV": {"covered": {"rev-vdW-DF2": -0.43, "r²SCAN+rVV10": -0.54, "optB88-vdW": -0.36, "RPBE": -0.26, "range": "0.28 eV, 70% of their mean size (0.18 eV without RPBE)", "signs": "agree"}, "clean": {"rev-vdW-DF2": -0.62, "r²SCAN+rVV10": -0.73, "optB88-vdW": -0.56, "RPBE": -0.47}}, "rise_from_the_clean_face_eV": {"rev-vdW-DF2": 0.19, "r²SCAN+rVV10": 0.19, "optB88-vdW": 0.19, "RPBE": 0.21, "range": "0.02 eV, 10% of their mean size (0.00 eV without RPBE)", "signs": "agree"}, "in_rev-vdW-DF2": {"bonded": "H to 3 Ru", "bonded_on_the_clean_face": "H to 3 Ru", "bonds_to_the_slab_Å": {"H1–Ru(s)": [1.83, 1.89, 1.9]}, "bader_charge_e": -0.22, "work_function_eV": {"the_layer_alone": 5.26, "with_it": 5.25}, "wavenumbers_cm-1": "712 893 1147", "to_the_nearest_spectators_Å": ["H1–Cl(l) 3.08", "H1–Cl(l) 3.14", "H1–Cl(l) 3.28"], "structure_Å": "H1 0.00 0.00 0.98; Ru(s) -1.36 -0.78 0.02; Ru(s) 0.07 1.65 0.03; Ru(s) 1.46 -0.75 0.03; Cl(l) 1.43 2.55 1.95; Cl(l) 2.84 -0.78 2.06; Cl(l) -2.66 -1.65 1.94"}, "run_times": ["a search for a fragment's layers with the learned potential PET-MAD (77 atoms): 969 s on 16 vCPUs (AMD EPYC).", "anneals by molecular dynamics, and relaxations with a learned potential, and not DFT (70 atoms): 92 s on one shared H100.", "relaxations with a learned potential, and not DFT, 2 runs (70 to 71 atoms): 1 s each on one shared H100.", "rev-vdW-DF2 relaxation of a slab in our DFT code, 8 runs (70 to 71 atoms): 33 to 114 s each on 16 vCPUs (AMD EPYC, Intel Xeon).", "rev-vdW-DF2 single point on a slab in our DFT code, with a search for lower electronic states, 3 runs (70 to 71 atoms): 41 to 267 s each on 16 vCPUs (AMD EPYC, Intel Xeon).", "a search for a fragment's poses with the learned potential PET-MAD (65 atoms): 41 s on 16 vCPUs (AMD EPYC).", "a search for a fragment's poses among spectators with the learned potential PET-MAD (71 atoms): 143 s on 16 vCPUs (AMD EPYC).", "r²SCAN+rVV10 single point on a slab in our DFT code, with a search for lower electronic states, 2 runs (70 to 71 atoms): 116 to 159 s each on 16 vCPUs (AMD EPYC, Intel Xeon).", "optB88-vdW single point on a slab in our DFT code, with a search for lower electronic states, 2 runs (70 to 71 atoms): 43 to 51 s each on 16 vCPUs (AMD EPYC).", "RPBE single point on a slab in our DFT code, with a search for lower electronic states, 2 runs (70 to 71 atoms): 26 to 42 s each on 16 vCPUs (AMD EPYC).", "rev-vdW-DF2 force constants of an adsorbate by finite differences in our DFT code (71 atoms): 264 s on 16 vCPUs (Intel Xeon)."]}